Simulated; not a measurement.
{"formula": "BaNdCuO2(BO3)", "space_group": "P4bm", "property": "electric field gradients and quadrupole couplings", "method": {"name": "r²SCAN+U (U = 3 eV on Cu)", "program": "our DFT code", "known_error": "In our tests on 74 crystals, none a known magnet or with a U, 83 quadrupole couplings lay typically 10% from the measured ones, but small ones can be far off, and in four salts with nearly degenerate d orbitals Fe's Mössbauer splittings were mostly 1.6 to 3 times too large."}, "notes": ["The gradients are for atoms at rest. Vzz is the tensor's principal value of largest size. A coupling is the size of eQVzz/h, for the isotope's tabulated quadrupole moment Q (Stone, IAEA, INDC(NDS)-0833, 2021). A site's number counts its element's sites in the structure's order.", "The gradients are those of the magnetic state, whose order, uneven filling of the orbitals or slight distortion can give a site a gradient or an asymmetry that the structure's symmetry forbids. Where it makes a site's atoms differ, the largest is given. An NQR line leaves out the hyperfine field of that order, which would split it.", "Any hyperfine field from the 4f moments of Nd is left out.", "The remaining notes are on the crystal's structure and ground state.", "Nd is calculated as trivalent, with its 4f electrons held in the core, so their moment and levels are left out. Its PAW file is pslibrary's, regenerated with an added f projector that was set by agreement with VASP.", "In our tests on ten oxides and oxychlorides of divalent Cu, the gap in r²SCAN with a U missed measured ones by 0.4 eV on average, and was from 1.0 too narrow to 0.4 too wide.", "r²SCAN+U can choose the wrong magnetic order, or give one to a crystal that really has none."], "caution": "Some of these results are doubtful; see the notes after them.", "structure": {"cell": {"a": 5.532, "c": 7.476}, "sites": [["Ba", "2a", 0, 0, 0], ["Nd", "2a", 0, 0, 0.4934], ["Cu", "2b", 0.5, 0, 0.2686], ["B", "2b", 0.5, 0, 0.7601], ["O", "2b", 0.5, 0, 0.9454], ["O", "4c", 0.1549, 0.6549, 0.6718], ["O", "4c", 0.2526, 0.7526, 0.2877]], "relaxed_in": "r²SCAN+U (U = 3 eV on Cu)", "starting_structure": "a calculated one from the Materials Project"}, "values": {"sites": {"Ba": {"Vzz_1e21_V_per_m2": 8.02, "asymmetry": 0.0, "isotope": "137Ba", "quadrupole_coupling_size_MHz": 45.8, "highest_NQR_line_MHz": 22.9}, "Nd": {"Vzz_1e21_V_per_m2": null}, "Cu": {"Vzz_1e21_V_per_m2": -10.2, "asymmetry": 0.09, "Vzz_axis": "along c", "isotope": "63Cu", "quadrupole_coupling_size_MHz": 54.3, "highest_NQR_line_MHz": 27.2}, "B": {"Vzz_1e21_V_per_m2": 2.76, "asymmetry": 0.04, "isotope": "11B", "quadrupole_coupling_size_MHz": 2.71, "highest_NQR_line_MHz": 1.36}, "O1": {"Vzz_1e21_V_per_m2": -6.31, "asymmetry": 0.68, "isotope": "17O", "quadrupole_coupling_size_MHz": 3.91, "highest_NQR_line_MHz": 1.09}, "O2": {"Vzz_1e21_V_per_m2": -4.95, "asymmetry": 0.8, "isotope": "17O", "quadrupole_coupling_size_MHz": 3.06, "highest_NQR_line_MHz": 0.837}, "O3": {"Vzz_1e21_V_per_m2": 9.66, "asymmetry": 0.27, "isotope": "17O", "quadrupole_coupling_size_MHz": 5.98, "highest_NQR_line_MHz": 1.77}}}, "ground_state": {"method": "r²SCAN+U", "program": "our DFT code", "energy_above_hull_meV_per_atom": 0, "magnetic_order_without_4f_moments": "antiferromagnetic"}, "notes_on_the_results": {"notes": ["In 10²¹ V/m², Vzz comes out as +1.87 (asymmetry 0.00) at Nd. That isn't given as a value, since the 4f electrons are frozen as a round shell, which leaves out their own gradient.", "By Löwdin's projections, Cu's d orbitals hold 9.33 electrons, and dxy + dx²−y² − (dxz + dyz)/2 − dz² is −0.57, with z along the axis of Vzz. These counts move charge from anions to cations, so they compare only between sites with like neighbours, and to about 0.03 electron. A positive imbalance makes Vzz more positive, but uneven p orbitals, which aren't counted, often outweigh it.", "Where the asymmetry is near 1, Vzz's sign and axis say little.", "The remaining notes are on the crystal's structure and ground state.", "The electrons with a U may settle in several states, and this is the lowest that a search found in this cell."]}, "run_times": {"this_property": ["Our DFT code, r²SCAN+U single point with electric field gradients (18 atoms, 245 k-points, spin-polarised): 49 s on 16 vCPUs (AMD EPYC).", "Our DFT code, r²SCAN+U single point (18 atoms, 245 k-points, spin-polarised): 50 s on 16 vCPUs (AMD EPYC).", "Together these used 26 vCPU-minutes."]}}